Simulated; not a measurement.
{"formula": "V4Fe3Ru2", "space_group": "P-3m1", "property": "magnetic ordering temperature, exchange couplings and magnons", "method": {"name": "r²SCAN linear response, with a classical Monte Carlo", "program": "The DFT code and UppASD 6.0.2"}, "notes": ["These values belong to the calculated collinear order, which may well not be the real one, and another order would have others.", "The spins are turned slightly, with all the electrons free to relax, and the energy is mapped on E = −Σ J e·e over pairs of unit vectors, so a positive J favours parallel spins.", "The Curie–Weiss temperature is much rougher than an ordering temperature, and can have the wrong sign where couplings compete.", "A coupling's neighbours are the number of such pairs that an atom of its first site has, on average.", "An element's sites are numbered as they come in the structure.", "The remaining notes are on the crystal's structure and ground state.", "r²SCAN puts the magnetic metals Cr, Fe and Co too low in energy beside many of their compounds, so one that has been made can seem unstable, most of all where that element is among its competing phases.", "r²SCAN can give a metal moments that are too large, or that the real one lacks, and can choose the wrong order."], "structure": {"cell": {"a": 4.148, "c": 7.735}, "sites": [["V", "2c", 0, 0, 0.3379], ["V", "2d", "1/3", "2/3", 0.1094], ["Fe", "1a", 0, 0, 0], ["Fe", "2d", "1/3", "2/3", 0.4435], ["Ru", "2d", "1/3", "2/3", 0.78]], "relaxed_in": "r²SCAN", "starting_structure": "a calculated one from the Alexandria database"}, "values": {"curie_temperature_K": 637, "mean_field_temperature_K": 1140, "curie_weiss_temperature_K": 680, "model_keeps_the_order": true, "magnon_bandwidth_meV": null, "mean_spins_with_what_they_induce_μB": {"V1": 0.42, "V2": 0.51, "Fe1": 2.33, "Fe2": 2.55}, "chief_couplings": [{"pair": "V1–V1", "distance_Å": 2.51, "neighbours": 1, "spins": "parallel", "J_meV": -6.7}, {"pair": "V1–Fe2", "distance_Å": 2.53, "neighbours": 3, "spins": "opposed", "J_meV": -18.9}, {"pair": "V1–Fe2", "distance_Å": 2.93, "neighbours": 3, "spins": "opposed", "J_meV": 7.4}, {"pair": "V2–Fe1", "distance_Å": 2.54, "neighbours": 3, "spins": "opposed", "J_meV": -1.8}, {"pair": "Fe2–Fe2", "distance_Å": 2.55, "neighbours": 3, "spins": "parallel", "J_meV": 101.3}, {"pair": "Fe2–Fe2", "distance_Å": 4.15, "neighbours": 6, "spins": "parallel", "J_meV": -5.9}, {"pair": "V2–Fe2", "distance_Å": 2.58, "neighbours": 1, "spins": "opposed", "J_meV": -10.1}, {"pair": "V2–Fe2", "distance_Å": 4.89, "neighbours": 3, "spins": "opposed", "J_meV": -3.9}, {"pair": "V2–Fe2", "distance_Å": 4.89, "neighbours": 6, "spins": "opposed", "J_meV": -1.8}, {"pair": "V1–Fe1", "distance_Å": 2.61, "neighbours": 1, "spins": "opposed", "J_meV": 1.5}, {"pair": "V1–Fe1", "distance_Å": 5.12, "neighbours": 1, "spins": "opposed", "J_meV": 11.7}, {"pair": "Fe1–Fe2", "distance_Å": 4.18, "neighbours": 6, "spins": "parallel", "J_meV": -6.4}, {"pair": "Fe1–Fe2", "distance_Å": 4.93, "neighbours": 6, "spins": "parallel", "J_meV": 11.8}]}, "ground_state": {"method": "r²SCAN", "program": "dft", "energy_above_hull_meV_per_atom": 116, "magnetic_order": "ferrimagnetic"}, "notes_on_the_results": {"notes": ["In this calculation it is a metal. The moment on Ru (0.31 μB) counts as induced, and not as a spin. Induced moments are by Hirshfeld's partitioning.", "All of one atom's couplings add up to: V1 +30.0, V2 +78.4, Fe1 +58.4, Fe2 +391 meV. In such a sum each counts as positive where it favours this order. The model fades them out between 12 and 24 Å, and each sum is of the faded ones, though the chief couplings are given whole. In the model, parallel spins lie 65 meV per spin above this order, with the structure held.", "This order isn't quite stable in the model, but cooling it in UppASD finds nothing that is lower by a thousandth of its energy. But the DFT code, with all the couplings that its k-mesh gives and none faded out, warned that the order is unstable. So it is doubtful that the order holds, though the model keeps it.", "Near its ordering temperature its more weakly coupled spins have lost most of their order, which loosens the ties among the rest. So that temperature is from a second Monte Carlo, on a larger sample that is shaped for the stiffness left there. It is only an estimate, and may be the temperature at which the order spreads across one of that sample's layers. Pairs with the small moments of V1 and V2 carry 50% of the couplings. Such moments change their size as they turn, which the model leaves out, so the temperatures are rough. Couplings that oppose this order cancel 38% of those that favour it. The Monte Carlo's figure is sensitive to errors in that share. In a ferrimagnet the Curie–Weiss temperature describes only the susceptibility far above the transition, and says little about the transition itself.", "Since this order isn't stable in the model, it has no magnons.", "The response is on a k-mesh of 972 points, with a smearing of 0.1 eV.", "A metal's distant couplings converge slowly. In our test on 142 metals of up to 16 atoms, by the force theorem, a k-mesh 1.5 times as fine, with the couplings faded out by 36 Å, changed the mean-field temperature by a median 1%. It changed those stiffnesses and magnon speeds that we would give as values by a median 3%, and one in ten by over 14%, and it reversed the order's stability against small turns in 9 of the metals."]}, "run_times": {"this_property": ["r²SCAN single point (9 atoms, 196 k-points, spin-polarised, light settings): 7 s on 4 vCPUs (AMD EPYC).", "r²SCAN single point with exchange couplings (9 atoms, 972 k-points, spin-polarised): 9.3 min on 8 vCPUs (Intel Xeon).", "UppASD, classical Heisenberg Monte Carlo temperature scan with the model's ground state (7 spins and 12,426 couplings per cell, supercells of some thousands of spins): 26 min on 4 vCPUs (AMD EPYC).", "UppASD, classical Heisenberg Monte Carlo temperature scan on a larger sample (a supercell of some tens of thousands of spins): 32 min on 16 vCPUs (AMD EPYC).", "Together these used 12 vCPU-hours."]}}